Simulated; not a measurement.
{"formula": "Y2ZrAs3", "space_group": "I4/mmm", "property": "plasma frequency and Fermi velocity", "method": {"name": "r²SCAN", "program": "The DFT code and BoltzTraP2 26.3.1", "known_error": "In our tests on 28 metals, its plasma frequencies missed the measured ones by 13% in the median and were mostly too high, most of all in the magnets Fe and FeSn, at 1.7 and 2.6 times the measured."}, "notes": ["BoltzTraP2 interpolated the bands from 157 irreducible k-points. The sums over the Fermi surface are at 300 K, without spin–orbit coupling. The plasma frequency is Drude's, unscreened. All electrons are taken to have one mean free path λ, which isn't calculated. Correlations that make electrons heavier are left out."], "structure": {"cell": {"a": 4.026, "c": 17.024}, "sites": [["Y", "4e", 0, 0, 0.3333], ["Zr", "2a", 0, 0, 0], ["As", "2b", 0, 0, 0.5], ["As", "4e", 0, 0, 0.162]], "relaxed_in": "r²SCAN", "starting_structure": "a calculated one from the Alexandria database"}, "values": {"plasma_frequency_eV": 4.08, "rms_fermi_velocity_1e5_m_per_s": 7.29, "resistivity_times_mean_free_path_1e-16_ohm_m2": 22.1, "lowest_plasma_frequency_eV": 4.01, "highest_plasma_frequency_eV": 4.22, "resistivity_times_mean_free_path_along_best_axis_1e-16_ohm_m2": 21.9, "resistivity_times_mean_free_path_along_worst_axis_1e-16_ohm_m2": 22.5}, "ground_state": {"method": "r²SCAN", "program": "dft", "energy_above_hull_meV_per_atom": 42, "magnetic_order": "none"}, "notes_on_the_results": {"notes": ["The plasma frequency is 4.01 eV in the ab plane and 4.22 along c, with a root mean square of 4.08. On their own k-mesh, these sums have 0.28 states per eV and atom at the Fermi level.", "The resistivity times λ is 21.9 × 10⁻¹⁶ Ω m² in the ab plane and 22.5 along c, with a harmonic mean of 22.1."]}, "run_times": {"this_property": ["r²SCAN single point with band energies, 2 runs (6 atoms, 400 k-points): 7 s (bands at 60 k-points) and 10 s (bands at 157 k-points) on 4 vCPUs (AMD EPYC).", "r²SCAN single point with band energies (6 atoms, 400 k-points, bands at 320 k-points): 11 s on 16 vCPUs (AMD EPYC).", "BoltzTraP2, band interpolation and Boltzmann transport, 2 runs (6 atoms, 6 bands): 5 s (60 irreducible k-points) and 7 s (157 irreducible k-points) on 4 vCPUs (AMD EPYC).", "Together these used 4.9 vCPU-minutes."]}}